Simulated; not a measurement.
{"property": "adsorption energy", "adsorbate": "HfCp(NMe2)3", "adsorbate_name": "(cyclopentadienyl)tris(dimethylamido)hafnium", "adsorbate_formula": "C11H23HfN3", "surface": "bare rutile SnO₂(110)", "series": ["Adsorption of compounds of Hf on bare rutile SnO₂(110), changing the ligands", "Adsorption of HfCp(NMe2)3 on bare oxides, changing the oxide", "Adsorption of HfCp(NMe2)3 on the bare (110) faces of rutile oxides, changing the metal", "Adsorption of HfCp(NMe2)3 on rutile SnO₂(110), changing how the surface is ended"], "definition": "The energy of the slab with one adsorbate, less those of the relaxed clean slab and the free adsorbate, so that a negative one means binding. It has no zero-point, thermal or spin–orbit term.", "method": "Plane-wave PAW DFT, with a dipole correction and Gaussian smearing of 0.01 eV, extrapolated to none. r²SCAN+rVV10 relaxed the slabs at a cutoff of 570 eV with the Γ point. rev-vdW-DF2, RPBE-D3, HSE06-D3 and ωB97M-V are self-consistent single points on those structures, at 510 eV (570 for ωB97M-V). D3 is the dftd3 library's, with zero damping for RPBE and Becke–Johnson damping for HSE06. The free adsorbate is in a box, at Γ, relaxed from a conformer that the learned potential OrbMol chose. The DFT code's cutoffs are the middle of a smooth edge, and its single points have its search for lower electronic states. The slab's runs have no spin, and that with the adsorbate was tested for a magnetic state. This state may have a partly filled band, so it and the clean slab also had single points with a Γ-centred 3×3 mesh. Those raise its energy in r²SCAN+rVV10 by 0.87 eV (24% of the first value), and give the values here. A rise from filling a band belongs to this coverage, and would be smaller for a more dilute adsorbate. The structures were relaxed on the first mesh, from which the levels, moments and other properties come too. The lowest few structures were ranked again on the denser mesh, which gives the other relaxed structures' energies.", "slab": "The slab was cut from the bulk crystal, with 4 trilayers, of which the lowest 2 are held. Its back is bare and relaxed. Its cell has 96 O and 48 Sn, and one adsorbate on one side, which is 0.78 per nm².", "search": "The learned potential PET-MAD with D3 and another learned potential proposed poses from 240 starts and 48 further moves. DFT took a few steps in 14 trials, and went on to relax 2. The search was for the whole molecule, and didn't look for its reactions, whose products may lie much lower. A further search with PET-MAD, from 80 more starts, let the molecule's ligands slip on its metal, and DFT's trials include its best whole poses. Starts were put in contact, so a barrier may lie between the gas and a structure here.", "known_errors": "Against 25 measured energies of small molecules on bare MgO, TiO₂ and ZnO, r²SCAN+rVV10 passed our check. It missed them by 0.12 eV on average (20% of their mean), always binding too strongly, and changes between like cases by 0.08 eV (23%). The other methods' errors in the energies were 9% in rev-vdW-DF2, 17% in RPBE-D3, 24% in HSE06-D3 and 19% in ωB97M-V. None of those adsorbates had Hf, so this case counts as unchecked. In 76 adsorptions of molecules on silicon and, less often, its oxide and nitride, mostly weak ones, the mean differences from our values corrected to CCSD(T) were 8% (0.05 eV) for r²SCAN+rVV10, 10% for rev-vdW-DF2, 12% for ωB97M-V, 15% for RPBE-D3 and 17% for HSE06-D3. In 70 random cases, two searches that were at least as thorough as this one differed by over 0.05 eV in five (by up to 1.2 eV, or about 50%), and in a sixth only one of them found a minimum with the molecule whole. So a lower structure is missed in a few per cent or more. In 25 cases, 1.3 to 2 times the area moved the energy by 0.02 eV on average (1%), and 0.19 at most. In 27 cases on nine crystalline faces, a slab half as thick again moved it by 0.01 eV on average (1%) and 0.08 at most, but on rutile TiO₂(110) the thickness moved it by up to 0.3 eV (12%).", "notes": ["A ligand has slipped or loosened, so that 1 of the molecule's 5 Hf–C bonds are still near a normal length.", "Binding on this face changes with the number of layers. On the bare slab, split water is bound about 0.1 eV (6%) more weakly than with five or six."], "doubts": ["Some of these results are doubtful; see the notes after them."], "adsorption_energy_eV": {"r²SCAN+rVV10": -2.72, "rev-vdW-DF2": -2.87, "RPBE-D3": -2.5, "HSE06-D3": null, "ωB97M-V": null}, "why_null": {"HSE06-D3": "It was run only on the first mesh, which is too coarse for this state.", "ωB97M-V": "This state may have a partly filled band, which a hybrid with full exchange at long range doesn't suit."}, "agreement": "The 3 functionals agree on the sign. They span 0.37 eV, or 14% of r²SCAN+rVV10's value.", "energy_from_the_free_adsorbate_on_the_first_mesh_which_is_too_coarse_eV": {"r²SCAN+rVV10": -3.59, "rev-vdW-DF2": -3.74, "RPBE-D3": -3.37, "HSE06-D3": -3.57, "ωB97M-V": null}, "lower_product_from_another_start": {"about": "So in r²SCAN+rVV10 the whole adsorbate is at best metastable. The barrier to this wasn't calculated and may be high, and other products may lie lower.", "mesh": "Another of this case's structures may have a partly filled band, so this one and the clean slab also had single points with a Γ-centred 3×3 mesh. Those move its energy in r²SCAN+rVV10 only by 0.03 eV (1% of the first value), and the first mesh's values are kept.", "binding": "It is split into C9H17HfN2 (bonded to the surface's O) and C2H6N (bonded to the surface's Sn). Within the adsorbate 1 Hf–N bond opened.", "energy_from_the_same_zero_eV": {"r²SCAN+rVV10": -3.19, "rev-vdW-DF2": -2.67, "RPBE-D3": -2.47, "HSE06-D3": -3.28, "ωB97M-V": -3.27}}, "in_r²SCAN+rVV10": {"geometry": {"about": "A bond here is a distance within 0.4 Å of the sum of two covalent radii, or 0.3 Å with H.", "binding": "Its Hf is bonded to 1 O of the surface; 1 of its C is bonded to 1 O of the surface; 1 of its N is bonded to 1 Sn of the surface. Within the adsorbate 4 Hf–C bonds opened.", "bonds_to_the_surface": {"adsorbate Hf (which had bonds to 5 C and 3 N) to surface O (which had bonds to 2 Sn)": {"ang": [2.02], "bond_index_ICOBI": [0.81]}, "adsorbate C (which had bonds to 2 C, 1 H and 1 Hf) to surface O (which had bonds to 2 Sn)": {"ang": [1.42], "bond_index_ICOBI": [0.95]}, "adsorbate N (which had bonds to 2 C and 1 Hf) to surface Sn (which had bonds to 5 O)": {"ang": [2.31], "bond_index_ICOBI": [0.45]}}, "height_of_its_lowest_N_over_the_outermost_O_ang": 0.93, "its_most_changed_bonds_free_and_adsorbed_ang": {"Hf–C": [[2.537, 4.05], [2.554, 4.042], [2.512, 3.419], [2.559, 3.324]], "Hf–N": [[2.047, 2.208], [2.042, 2.01], [2.036, 2.036]], "C–C": [[1.417, 1.51], [1.414, 1.499], [1.412, 1.348], [1.41, 1.358]]}, "angles_free_and_adsorbed_deg": {"at its bonded N": [[111.2, 120.5, 128.3], [106.1, 108.7, 110.4]]}, "largest_move_in_the_slab_but_for_H_ang": {"Sn": 0.27}, "shortest_distance_to_its_periodic_images_ang": 3.48}, "parts_of_the_energy_on_the_first_mesh_eV": {"straining_the_slab": 2.52, "straining_the_adsorbate": 5.42, "between_its_periodic_images_without_the_slab": -0.05, "joining_the_two_in_those_shapes": -11.48}, "rVV10's_term_within_the_whole_eV": -1.12, "bader_charges_e": {"net_on_the_adsorbate's_atoms": 1.41, "at_its_closest_bonds_before_and_after": {"adsorbate Hf (which had bonds to 5 C and 3 N)": [2.35, 2.46], "adsorbate C (which had bonds to 2 C, 1 H and 1 Hf)": [-0.17, 0.53], "surface O (which had bonds to 2 Sn)": [-1.22, -1.33], "adsorbate N (which had bonds to 2 C and 1 Hf)": [-1.26, -1.24]}}, "dipole_of_the_free_adsorbate_debye": 0.21, "shift_of_the_vacuum_level_on_adsorption_eV": -2.83, "structure": {"about": "In Å, from the slab's nearest atom, with z along the outward normal.", "cell_ang": [[11.709, 0.0, 0.0], [4.018, 10.997, 0.0], [0.0, 0.0, 37.0]], "adsorbate": ["Hf -2.84 -0.43 1.56", "C 0.75 -0.28 3.40", "C -0.13 -1.41 3.22", "C -0.36 -1.61 1.89", "C 0.54 -0.67 1.13", "C 1.11 0.22 2.20", "H 1.07 0.10 4.37", "H -0.52 -2.03 4.01", "H -0.80 -2.50 1.45", "H 1.40 -1.30 0.82", "H 1.74 1.06 1.96", "C -4.34 -1.21 4.24", "N -3.63 -1.55 3.03", "C -3.63 -3.00 2.83", "H -5.34 -1.66 4.25", "H -3.82 -1.57 5.14", "H -4.47 -0.13 4.35", "H -3.11 -3.27 1.90", "H -3.13 -3.51 3.66", "H -4.65 -3.39 2.73", "C -4.83 1.90 1.60", "N -4.67 0.61 0.89", "C -5.85 -0.22 1.25", "H -4.06 2.61 1.31", "H -5.80 2.35 1.37", "H -4.77 1.73 2.69", "H -6.77 0.24 0.87", "H -5.75 -1.25 0.90", "H -5.95 -0.25 2.34", "C -1.31 2.42 1.64", "N -1.93 1.26 2.24", "C -2.10 1.48 3.67", "H -0.45 2.77 2.23", "H -0.90 2.15 0.66", "H -2.00 3.27 1.54", "H -2.51 0.60 4.17", "H -2.76 2.34 3.88", "H -1.13 1.68 4.14"], "nearest_atoms_of_the_slab": ["O 0.00 0.00 0.00", "O -2.66 -1.61 -0.06", "O -6.50 3.75 -0.07", "Sn -4.57 0.95 -1.40", "O 0.10 2.66 -1.37", "O 2.62 1.88 -0.07", "O -6.63 1.07 -1.41", "O 2.48 -0.74 -1.33", "O -5.15 -1.04 -1.50", "O -5.25 -3.57 -0.05", "Sn -1.94 2.82 -1.64", "O -3.94 2.90 -1.31", "O -2.43 0.84 -1.21", "Sn -7.18 -0.86 -1.68", "O -0.13 -2.56 -1.29", "Sn 1.93 -2.72 -1.67", "Sn 1.39 1.04 -1.37", "Sn -4.01 -2.75 -1.35", "Sn -1.31 -0.89 -1.49", "O -1.33 4.73 -1.26", "O -3.87 5.54 -0.02", "Sn -7.77 2.83 -1.27", "O -7.76 -2.79 -1.32", "O -2.72 -4.38 -1.26", "Sn -5.16 4.64 -1.25", "Sn -0.70 -4.55 -1.64", "Sn 0.68 4.65 -1.64"]}}, "orbital_levels_from_the_vacuum_eV": {"about": "A thin slab's edges differ from a thick crystal's, and may be those of either face. An empty level within 1.2 eV of the vacuum is left out.", "r²SCAN+rVV10": {"clean_slab_over_the_whole_zone": {"highest_filled": -7.83, "lowest_empty": -6.4}, "free_adsorbate": {"highest_filled": -4.55}, "with_the_adsorbate_on_the_mesh": {"highest_filled": -4.03, "lowest_empty": -3.39, "shares_of_those_on_the_adsorbate": [0.05, 0.02]}}, "HSE06": {"clean_slab_over_the_whole_zone": {"highest_filled": -8.64, "lowest_empty": -6.22}, "free_adsorbate": {"highest_filled": -5.15}, "with_the_adsorbate_on_the_mesh": {"highest_filled": -3.98, "lowest_empty": -3.23, "shares_of_those_on_the_adsorbate": [0.05, 0.02]}}}, "notes_on_the_results": {"doubts": ["In HSE06, the DFT code gave the warning gap_may_close for the slab with the adsorbate.", "In ωB97M-V, the DFT code gave the warning gap_may_close for the slab with the adsorbate.", "It counts as whole, but has 4 Hf–C bonds stretched by over 18%, and so has gone part of the way to a reaction.", "With the adsorbate the highest filled level lies on the slab, and in r²SCAN+rVV10 is 1.0 eV above that of the clean one, when both are counted from the vacuum on the slab's far side. That is close to the clean one's gap on the relaxations' mesh (1.4 eV), given that a transfer of charge also shifts the bands. So electrons have probably gone into the slab's conduction band, and the step to the lowest empty level is no true gap. The energy may then depend more than usual on the coverage and the functional, and a self-trapped state, which could be lower, wasn't searched for."]}, "runs_below": "They are those on the slab with its adsorbate, and any that ran out of memory. The references' had like inputs, and are left out with their warnings. The first steps were stopped after six on purpose, which the DFT code can call a failure.", "run_times": ["run in the DFT code that needed more memory, 3 runs: 83 to 533 s each on 8 vCPUs (AMD EPYC, Intel Xeon).", "relaxations with a learned potential, and not DFT (182 atoms): 70 s on one shared H100.", "search for poses with the learned potential PET-MAD-S 1.6.0 and D3, 2 runs (182 atoms): 2,056 to 4,529 s each on 16 vCPUs (AMD EPYC).", "r²SCAN+rVV10 first steps from several poses in the DFT code, 4 runs (182 atoms): 340 to 1,002 s each on 8 vCPUs (AMD EPYC, Intel Xeon).", "r²SCAN+rVV10 relaxation, 2 runs (182 atoms): 1,156 to 2,563 s each on 8 vCPUs (Intel Xeon).", "r²SCAN+rVV10 single point, 4 runs (182 atoms): 466 to 1,483 s each on 16 vCPUs (AMD EPYC, Intel Xeon).", "rev-vdW-DF2 and RPBE single points, 2 runs (182 atoms): 106 to 190 s each on 8 vCPUs (AMD EPYC, Intel Xeon).", "HSE06 single point, 2 runs (182 atoms): 1,041 to 2,152 s each on 8 vCPUs (Intel Xeon).", "ωB97M-V single point, 2 runs (182 atoms): 1,721 to 2,415 s each on 16 vCPUs (AMD EPYC, Intel Xeon).", "rev-vdW-DF2 single point (182 atoms): 146 s on 16 vCPUs (AMD EPYC).", "RPBE single point (182 atoms): 226 s on 16 vCPUs (Intel Xeon)."]}